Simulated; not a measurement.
{"title": "Diffusion of Bi through NiSi, by Si vacancies", "series": ["Bi in silicides, on a non-metal's site", "Guests in NiSi, on the Si site"], "method": "Plane-wave PAW DFT in our DFT code, in a neutral periodic cell of the ideal crystal, of fixed size, at 0 K, with no zero-point energy or spin–orbit coupling. The learned potential PET-MAD-S 1.6 proposed starting structures, and gives none of the values. r²SCAN relaxed them with quicker settings: a 2×2×2 k-mesh, a smearing of 0.2 eV, coarser grids, larger cores for a host's late metals, and plane waves that fade out around 390 eV. r²SCAN's energies are single points at those structures, on a 6×6×6 mesh (interpolated from a coarser one) with that cutoff at 510 eV and a search for lower electronic and magnetic states, and are extrapolated from a smearing of 0.1 eV to none. PBEsol, RPBE and optB86b-vdW gave single points on the coarse mesh, with spin only where r²SCAN has moments and with those structures stretched to each one's own lattice, and take r²SCAN's correction for the mesh.", "search": "The potential found 21 forms and tried 89 paths between them. r²SCAN then made 16 relaxations, screened the saddles that could matter by single points, and made 6 climbing-image elastic bands, from bent starts. No saddle's vibrations were calculated. The search allows one vacancy, within 4.8 Å of the guest, and at most one host atom on a wrong site, so it leaves out clusters of vacancies. This is diffusion through the perfect lattice, while in a real film grain boundaries are often much faster.", "definitions": "The migration barrier is the highest saddle of the lowest path found on which the guest can travel without end, over the defect's lowest form. The pair has to travel as a whole, so the vacancy must also get round the guest, or leave it and come back. A binding energy is positive where the two attract. The activation energies are the highest saddle over the lone guest on its site, with and without the cost of making the vacancy, and hold at low temperature while few guests are paired. But where a vacancy costs less than the binding energy, most guests on these sites are paired in equilibrium, so the one with equilibrium vacancies counts from the pair, and equals the migration barrier. Clusters aren't allowed for. A guest that prefers another sort of site has to pay that difference too. A removed host atom goes to a reservoir at either of two limits. Each is where the host meets that pure element (face-centred cubic Ni; diamond-cubic Si) or, if that comes first, where the other element's vacancies cost nothing. Each method has its own limits, which are named as in r²SCAN. These are outer bounds, which ignore antisites, the host's other compounds and any that the guest would form. A relaxation volume is by how much the defect would swell the crystal at a fixed shape (which the bulk modulus also assumes), and directions are on the conventional cell's three axes.", "known_errors": "Against measurements, the main method's activation energies with equilibrium vacancies, taken at a pure element's chemical potential or midway between the two and not at these records' narrower limits, were 51% off on average (2.25 eV, and at worst 101% too high, for Mo in MoSi₂) for 10 cases in TiC, ZrC, NbC, NiAl, MoSi₂, TiSi₂, CoSi₂ and TiN, and 9 were too high. That misses our mark for the values. The other functionals erred alike. The cell's size and the search's limits explain a part. The rest, which wasn't tested, is probably that real samples are off stoichiometry, and diffuse by clusters of defects or along boundaries. So diffusion in a real film may be many decades faster. The barrier wasn't checked apart from the other terms. In tests, a final mesh 1.6 times as dense moved 9 barriers by 0.01 eV on average (0.4% of their size, and 0.03 eV at most), and 21 vacancies' formation energies by 0.03 eV on average (1.4% of their size, and 0.13 eV at most). Cells of twice the size moved 14 barriers by 0.09 eV on average (3.0% of their size, and 0.39 eV at most), and 12 vacancies' formation energies by 0.07 eV on average (2.3% of their size, and 0.29 eV at most). VASP in our DFT code's place moved 7 barriers by 0.01 eV on average (0.3% of their size, and 0.02 eV at most), and 4 vacancies' formation energies by 0.01 eV on average (0.3% of their size, and 0.02 eV at most). The search can miss a lower path or form. Of 53 routes that a test searched again, twice as hard and with other potentials, 4 ended with a saddle or a resting form over 0.1 eV lower, and 2 with one that much higher, by up to 23% of the barrier. Binding energies are less sure in proportion. The denser mesh moved 7 of them by 0.03 eV on average (9% of their size, and 0.06 eV at most), and the larger cells moved 10 by 0.04 eV (10%, and 0.14 eV at most).", "host": {"name": "NiSi", "structure": "MnP type", "space_group": "Pnma (62)", "r²SCAN lattice constants, Å": [5.113, 3.343, 5.57], "r²SCAN bulk modulus, GPa": 182, "supercell": "96 sites, at least 11.14 Å from their images", "formation energy, eV per atom": {"r²SCAN": -0.47, "PBEsol": -0.59, "RPBE": -0.46, "optB86b-vdW": -0.49}, "r²SCAN mean Bader charges, e": {"Ni": -0.53, "Si": 0.53}, "r²SCAN chemical potentials, in eV from the pure elements'": {"Ni-rich": {"Ni": 0.0, "Si": -0.95}, "Si-rich": {"Ni": -0.95, "Si": 0.0}}}, "values": {"migration barrier, eV": {"r²SCAN": 1.48, "PBEsol": 1.58, "RPBE": 1.37, "optB86b-vdW": 1.46}, "vacancy's formation energy, eV": {"against pure Si": {"r²SCAN": 1.65, "PBEsol": 2.08, "RPBE": 1.49, "optB86b-vdW": 1.74}, "Ni-rich": {"r²SCAN": 0.7, "PBEsol": 0.9, "RPBE": 0.56, "optB86b-vdW": 0.76}, "Si-rich": {"r²SCAN": 1.65, "PBEsol": 2.08, "RPBE": 1.49, "optB86b-vdW": 1.74}}, "activation energy with equilibrium vacancies, eV": {"Ni-rich": {"r²SCAN": 1.48, "PBEsol": 1.79, "RPBE": 1.37, "optB86b-vdW": 1.56}, "Si-rich": {"r²SCAN": 2.4, "PBEsol": 2.97, "RPBE": 2.18, "optB86b-vdW": 2.54}}, "binding energy of the lowest pair, eV": {"r²SCAN": 0.72, "PBEsol": 0.69, "RPBE": 0.67, "optB86b-vdW": 0.66}, "activation energy at a fixed concentration of vacancies, eV": {"r²SCAN": 0.76, "PBEsol": 0.89, "RPBE": 0.69, "optB86b-vdW": 0.8}, "r²SCAN binding energy of a pair 4.6 Å apart, partly with the quicker settings, eV": 0.18, "the path's highest hop that moves the guest": {"in which": "the guest moves 2.16 Å", "its top over the lowest pair, eV": {"r²SCAN": 0.58, "PBEsol": 0.54, "RPBE": 0.48, "optB86b-vdW": 0.53}}, "directions": "That barrier is for travel along [0 1 0] or any equivalent. A vacancy that goes further than 4.8 Å from the guest wasn't tried, and might open more directions at that barrier.", "migration barrier in all three dimensions (an upper bound), eV": {"r²SCAN": 1.95, "PBEsol": 2.05, "RPBE": 1.79, "optB86b-vdW": 1.89}, "agreement": "r²SCAN, PBEsol, RPBE and optB86b-vdW put the migration barrier from 1.37 to 1.58 eV, a spread of 14% of r²SCAN's value."}, "rates": {"about": "Each is log₁₀ of a rate in s⁻¹, as ν exp(−E/kT) with that functional's energy. ν is 4.9 THz, the frequency in a sine-shaped well of the limiting hop's r²SCAN height, length and mass. That leaves out the entropy and the number of equivalent hops, which can add two or more decades, and an error of 0.1 eV is 0.75 decades at 400 °C.", "one pair's passages over the highest saddle": {"100 °C": {"r²SCAN": -7.3, "PBEsol": -8.7, "RPBE": -5.8, "optB86b-vdW": -7.0}, "400 °C": {"r²SCAN": 1.6, "PBEsol": 0.9, "RPBE": 2.5, "optB86b-vdW": 1.8}, "800 °C": {"r²SCAN": 5.8, "PBEsol": 5.3, "RPBE": 6.3, "optB86b-vdW": 5.8}}}, "the lowest form, in r²SCAN": {"form": "The guest is on a site of Si, 0.25 Å from its centre. Empty site: Si (2.4 Å from the guest).", "guest's nearest atoms' distances, Å": {"Ni": [2.44, 2.49, 2.52, 2.56, 2.57, 2.7], "Si": [2.76, 3.06]}, "guest's Bader charge, e": 0.4, "guest's Bader volume, Å³": 19.6, "guest's moment, μB": 0.0, "relaxation volume, Å³": 8.3, "atoms around the guest (x y z from it, Å)": "Ni 0.82 -1.71 -1.53; Ni 0.68 0.31 2.37; Ni -1.94 0.21 1.60; Ni 0.84 1.99 -1.38; Ni -1.85 -1.64 -0.71; Ni -1.81 1.89 -0.66; Si 1.76 1.90 0.97; Si 2.37 0.15 -1.92; Si -0.11 -3.17 -0.03; Si -0.87 -1.47 2.77; Si -2.72 0.15 -1.90; Si -0.91 -1.53 -2.91"}, "the highest saddle, in r²SCAN": {"on a hop in which": "an atom of Si moves 3.22 Å", "that atom's nearest atoms' distances, Å": {"Ni": [2.15, 2.17, 2.19, 2.3], "Si": [2.3, 2.51]}, "guest's nearest atoms' distances, Å": {"Ni": [2.44, 2.5, 2.52, 2.56, 2.57, 2.69], "Si": [2.78, 3.09]}, "guest's Bader charge, e": 0.41, "guest's Bader volume, Å³": 19.6, "guest's moment, μB": 0.0, "relaxation volume, Å³": 13.1, "atoms around the guest (x y z from it, Å)": "Ni 0.83 -1.70 -1.54; Ni 0.68 0.43 2.37; Ni -1.95 0.21 1.59; Ni 0.86 1.97 -1.39; Ni -1.82 -1.66 -0.72; Ni -1.80 1.88 -0.66; Si 1.81 1.89 0.93; Si 2.39 0.13 -1.95; Si -0.08 -3.19 -0.05; Si -0.92 -1.47 2.75; Si -2.69 0.14 -1.92; Si -0.89 -1.54 -2.93; Si -0.17 3.48 -0.03"}, "path": {"about": "Energies here are r²SCAN's with the quicker settings, over form A, which is the lowest with the final ones. These hops can be repeated without end, and each round advances the guest by 1.67 Å along [0 1 0] on average.", "forms": {"A": {"energy, eV": 0.0, "form": "The guest is on a site of Si, 0.25 Å from its centre. Empty site: Si (2.4 Å from the guest)."}, "B": {"energy, eV": 0.54, "form": "The guest is on a site of Si, 0.02 Å from its centre. Empty site: Si (4.5 Å from the guest)."}}, "hops": [{"from": "A", "to": "B", "in which": "an atom of Si moves 3.22 Å", "top, eV": 1.46}, {"from": "B", "to": "A", "in which": "an atom of Si moves 3.22 Å", "top, eV": 1.46}, {"from": "A", "to": "A", "in which": "the guest moves 2.16 Å", "top, eV": 0.58}]}, "run_times": ["r²SCAN relaxation of the perfect supercell, in our DFT code (96 atoms): 26 s on 16 vCPUs (AMD EPYC).", "r²SCAN single points at the full cutoff, on the fine mesh with a search for lower electronic states, and on the coarse mesh, in our DFT code, 2 runs (95 to 96 atoms): 748 to 934 s each on 16 vCPUs (AMD EPYC).", "single points in PBEsol, RPBE, optB86b-vdW, in our DFT code, 2 runs (95 to 96 atoms): 66 to 81 s each on 8 vCPUs (AMD EPYC).", "relaxations of a reference crystal or molecule in each functional, in our DFT code, 8 runs (1 to 8 atoms): 6 to 66 s each on 8 vCPUs (AMD EPYC).", "a search for forms and paths with the learned potential PET-MAD-S 1.6, which only proposes structures (95 atoms): 1,215 s on 8 vCPUs (AMD EPYC).", "a stretch of the search for the lowest path, which is many r²SCAN relaxations and elastic bands, in our DFT code (95 atoms): 118 s on one H100.", "r²SCAN single points at the full cutoff, on the fine mesh with a search for lower electronic states, and on the coarse mesh, in our DFT code, 7 runs (95 to 96 atoms): 35 to 61 s each on one H100.", "single points in PBEsol, RPBE, optB86b-vdW, in our DFT code, 2 runs (95 to 96 atoms): 13 to 26 s each on one H100.", "a search for single sites' forms with the learned potential PET-MAD-S 1.6, which only proposes structures, 2 runs (95 to 96 atoms): 103 to 268 s each on 4 vCPUs (AMD EPYC, Intel Xeon).", "r²SCAN relaxations of one site, in our DFT code, 2 runs (95 to 96 atoms): 52 to 129 s each on 8 vCPUs (AMD EPYC, Intel Xeon 6975P-C)."]}